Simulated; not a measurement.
{"formula": "Ba5Nb2O9(O2)", "space_group": "C2/c", "property": "effective masses", "method": {"name": "r²SCAN without spin–orbit coupling or phonons, as the bare bands' conductivity masses, averaged over each edge's carriers at 300 K", "program": "The DFT code and BoltzTraP2 26.3.1", "known_error": "We have no test on bands as narrow as its holes', whose masses depend strongly on the functional, and whose real carriers often hop as small polarons, while in our tests the electrons' masses of 12 semiconductors were 8% off HSE06's."}, "notes": ["A carrier's mass is the harmonic mean over directions.", "The distance to the next band is the least at one k-point, among the states within 0.1 eV of the edge.", "Values are capped at 50 mₑ. A heavier mass is only rough, and the interpolation's noise can make it far too light.", "The remaining notes are on the crystal's structure and ground state.", "In a wide-gap oxide of Ti, V, Nb, Ta, Mo or W, the gap in r²SCAN is typically 0 to 15% below the measured edge of absorption, by our tests."], "values": {"electron_mass_mₑ": 2.2, "electron_masses_by_direction_mₑ": {"at 10° from the normal to the ab plane": 1.3, "along b": 2.7, "at 10° from a": 4.5}, "electron_density_of_states_mass_mₑ": 3.1, "effective_density_of_conduction_states_at_300_K_per_cm3": 1.3e+20, "conduction_bottom_at": "Γ", "distance_to_the_next_conduction_band_eV": 0.0, "hole_mass_mₑ": 4.2, "hole_masses_by_direction_mₑ": {"along b": 2.6, "along a": 3.0, "along c": "over 50"}, "hole_density_of_states_mass_mₑ": 5.1, "effective_density_of_valence_states_at_300_K_per_cm3": 2.9e+20, "valence_top_at": "Γ", "distance_to_the_next_valence_band_eV": 0.0}, "structure": {"cell": {"a": 6.077, "b": 10.46, "c": 18.371, "beta": 91.43}, "sites": [["Ba", "4e", 0, 0.163, 0.25], ["Ba", "8f", 0.0027, 0.4992, 0.3608], ["Ba", "8f", 0.0112, 0.1641, 0.4774], ["Nb", "8f", 0.0063, 0.1672, 0.6699], ["O", "4e", 0, 0.6853, 0.25], ["O", "8f", 0.027, 0.0064, 0.6235], ["O", "8f", 0.1056, 0.4635, 0.5009], ["O", "8f", 0.208, 0.2436, 0.8928], ["O", "8f", 0.2201, 0.0964, 0.7572], ["O", "8f", 0.2413, 0.2563, 0.3722]], "relaxed_in": "r²SCAN", "starting_structure": "a calculated one from the Alexandria database"}, "ground_state": {"method": "r²SCAN", "program": "dft", "energy_above_hull_meV_per_atom": 0, "magnetic_order": "none"}, "notes_on_the_results": {"notes": ["Holes, whose edge lies at Γ: 2.63 mₑ along b, 3.05 along a and 2700 along c, with a harmonic mean of 4.23. Their density-of-states mass, with all bands and valleys, is 5.15 mₑ. Two bands meet at the edge."]}, "run_times": {"this_property": ["r²SCAN single point with band energies, 7 runs (36 atoms, 24 k-points): from 8 s (bands at 1 k-point) to 85 s (bands at 320 k-points) on 16 vCPUs, summing to 6.0 min.", "BoltzTraP2, band interpolation and Boltzmann transport (36 atoms, 10 bands, 528 irreducible k-points): 15 s on 4 vCPUs (Intel Xeon).", "Together these used 97 vCPU-minutes."]}}